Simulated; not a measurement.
{"fragment": "NiCp(NO)", "formula": "NiC5H5NO", "covered_by": "C2H5*, 4 in the cell, or 4.3 a nm²", "abbreviations": {"Cp": "cyclopentadienyl, C5H5"}, "face": "NiAl(110)", "about": "Part of a network of reactions for the thermal atomic layer deposition of NiAl on itself. The slab was cut from the crystal at rev-vdW-DF2's lattice (a = 2.881 Å), and is 6.2 Å thick, with its lowest 50% of atoms held and Al and Ni outermost. In rev-vdW-DF2 it had the lowest surface energy of 8 endings of 5 low-index faces that aren't polar, each in its smallest cell, at chemical potentials midway between those of the film's equilibria with its two neighbouring solids. In rev-vdW-DF2's tests of this slab with Cl, CO and an adatom, a finer k-mesh than the energies' moved an energy of adsorption by up to 0.02 eV (1.2%), a wider cell (where the site was the same) by 0.01 eV (1.1%), and more held layers by 0.04 eV (2.9%), where the percentages are of those energies' mean size.", "method": "Plane-wave PAW DFT in our DFT code. rev-vdW-DF2 made the structures and vibrations, from starts that learned potentials proposed, and r²SCAN+rVV10, optB88-vdW and RPBE are single points on those structures. optB88-vdW is close kin to rev-vdW-DF2, so their agreement shows little. RPBE has no dispersion, so it binds large fragments too weakly, to the slab and to each other. A star marks what is adsorbed. Energies are electronic, with no zero-point energy unless they say so. PET-MAD ran with D3 dispersion. The slab is Al32Ni32, with its lowest 32 atoms held, in a cell of 0.94 nm² by 25 Å, with a dipole correction. Its k-mesh is 2×2 shifted for structures and 3×3 for energies, which are extrapolated from a Gaussian smearing of 0.2 eV. Each energy had a search for lower electronic states. rev-vdW-DF2's also tested for a magnet, and the other methods have spin only where it found one. In a bond or a structure the slab's atoms are marked (s) and the layer's (l), and z is from the slab's highest atom under the layer alone. Atoms count as bonded within 1.22 times the sum of their covalent radii plus 0.1 Å, and hollows of different stacking aren't told apart. Wavenumbers are with the slab held still, so by the reduced mass the stretch of a bond to one of its atoms is too low, by up to about half where that atom is much the lighter. The layer is held still too, so the stretch of a heavy atom's bond to one of its light atoms can be several times too low. The layer's copies are spectators, and whatever the equation names is added to them. Every structure has that same count, which stay whole on the slab but are arranged anew, and its energy is taken against the layer alone, as its own search arranged it, which needn't be the lowest way. What is added can squeeze the spectators into the rest of a small cell, which can cost more than on a wide face at this coverage. Only a metal atom that is added, bare or in a complex, may bond to spectators, and not if one of its ligands is their like. Any other bond to one counts as another species, and so as another step. Whether such a layer would form, or last at a process's temperature, isn't tested here.", "the_layer_alone_in_rev-vdW-DF2": {"copies_by_their_bonds": {"C to 1 Al": 4}}, "known_errors": ["Against 9 binding energies of H, O and small molecules on Ru, Rh and Ir, derived from measurements, the mean absolute error was 0.33 eV (29% of the mean size) in rev-vdW-DF2, 0.49 (43%) in r²SCAN+rVV10, 0.33 (29%) in optB88-vdW and 0.29 (25%) in RPBE. In rev-vdW-DF2, all of them were too strong. RPBE's error is mostly that of NH₃ and two alkanes, which it binds too weakly or not at all. In rev-vdW-DF2, 7 differences between them of over 0.2 eV (0.61 on average) were 25% off, and 100% had the right sign. So rev-vdW-DF2 missed our pass mark (0.2 eV and 25%, with differences under 50% off and 85% right in sign). Trends between faces are barely tested. No measured case had a halogen, a precursor or a large ligand, or was on Mo or a compound.", "In all 26 whole reactions that were checked against tabulated enthalpies (of metal halides, carbonyls and RuO₄), all four methods put the way from the gaseous precursor to the film too far uphill, by a mean 1.6 to 1.9 eV a molecule (47% to 57% of the mean size). Their spread doesn't show this error, and how it's shared among the steps is unknown.", "That check is of clean faces. Among spectators only two values were checked, water's binding among O on Ru and CO's barrier to burning among O on Rh (with 0.44 of a layer, against the measured 0.5), and the mean absolute error was 0.18 eV (20% of the mean size) in rev-vdW-DF2, 0.33 (37%) in r²SCAN+rVV10, 0.18 (21%) in optB88-vdW and 0.27 (30%) in RPBE. These are too few for a pass.", "A lower arrangement may exist. A fragment that is no step's reactant has seldom had such a start.", "Of 161 random states and tops on covered faces, a search twice as long from another seed found one lower by over 0.1 eV for 29 (18%), by 1.12 eV at most, and only a higher one for 25. It found one for 1 of the 2 that had none.", "In 14 random cases with no spin in the narrower cells, VASP's r²SCAN+rVV10 gave the saddles' heights over their two ends within 0.008 eV of this program's on average (1.0% of their mean size), and 0.04 eV at worst."], "search": "The learned potential PET-MAD relaxed 56 starts, and then 32 changes to the lowest. The starts brought the free molecule down onto the layer or into a hole in it, or took its poses from the clean face, so a lower form may lie behind a barrier. Another learned potential relaxed the lowest again. DFT relaxed 6 of the proposed structures.", "reaction": "NiCp(NO)(g) → NiCp(NO)*", "its_energy_eV": {"covered": {"rev-vdW-DF2": -1.67, "r²SCAN+rVV10": -2.47, "optB88-vdW": -1.65, "RPBE": 1.03, "range": "3.50 eV, 205% of their mean size (0.82 eV without RPBE)", "signs": "differ, but only by RPBE's"}, "clean": {"rev-vdW-DF2": -2.1, "r²SCAN+rVV10": -2.5, "optB88-vdW": -2.23, "RPBE": -0.57}}, "rise_from_the_clean_face_eV": {"rev-vdW-DF2": 0.43, "r²SCAN+rVV10": 0.04, "optB88-vdW": 0.59, "RPBE": 1.6, "range": "1.56 eV, 235% of their mean size (0.55 eV without RPBE)", "signs": "agree"}, "entrance": "PET-MAD pressed the molecule through the layer onto the slab and lifted it off in several ways, and DFT relaxed only the highest point of the lowest one or two, with the height of its centre held and springs that keep its bonds from stretching far, which can raise it. A point whose layer then moved by over 0.8 Å is passed over, so the easiest way in may be lower. It lay 5.7 Å from the slab, and at -0.23 eV against the free molecule in rev-vdW-DF2. So no clear barrier over the gas was seen, but the potential may hide one further in.", "in_rev-vdW-DF2": {"bonded": "Ni to 1 Al and 2 Ni; N to 2 Al and 1 Ni; O to 1 Al", "bonded_on_the_clean_face": "Ni to 1 Al and 2 Ni; N to 2 Al and 1 Ni; O to 1 Al", "bonds_to_the_slab_Å": {"Ni1–Ni(s)": [2.45, 2.76], "Ni1–Al(s)": [2.53], "N12–Ni(s)": [1.88], "N12–Al(s)": [1.91, 2.44], "O13–Al(s)": [1.84]}, "own_bonds_Å": {"Ni1–C2": 2.2, "Ni1–C4": 2.13, "C2–C4": 1.43, "Ni1–C6": 2.11, "C4–C6": 1.42, "Ni1–C8": 2.11, "C6–C8": 1.43, "Ni1–C10": 2.21, "C2–C10": 1.41, "C8–C10": 1.43, "Ni1–N12": 1.85, "N12–O13": 1.43}, "bader_charge_e": -1.69, "bader_charges_e": {"Ni1": 0.28, "C2": -0.08, "C4": -0.1, "C6": -0.1, "C8": -0.15, "C10": -0.09, "N12": -0.85, "O13": -0.88}, "work_function_eV": {"the_layer_alone": 4.59, "with_it": 4.03}, "to_the_nearest_spectators_Å": ["H9–H(l) 1.98", "H11–H(l) 2.13", "O13–H(l) 2.44"], "structure_Å": "Ni1 0.00 0.00 1.71; C2 -0.67 -0.57 3.72; H3 -0.86 -1.60 4.02; C4 0.61 0.08 3.75; H5 1.53 -0.37 4.13; C6 0.47 1.39 3.22; H7 1.25 2.13 3.12; C8 -0.91 1.54 2.84; H9 -1.37 2.44 2.46; C10 -1.61 0.34 3.19; H11 -2.67 0.16 3.04; N12 0.80 -1.49 0.95; O13 0.45 -2.78 1.47; Al(s) -1.17 1.17 -0.20; Ni(s) -0.38 -1.10 -0.45; Ni(s) 1.34 1.17 -0.41; Al(s) 2.24 -1.30 -0.29; Al(s) 0.45 -3.62 -0.17; H(l) -1.30 4.25 1.66; H(l) -2.68 -1.78 2.17; H(l) -0.91 -4.14 2.96"}, "run_times": ["a search for a fragment's layers with the learned potential PET-MAD (148 atoms): 3,799 s on 16 vCPUs (AMD EPYC).", "anneals by molecular dynamics, and relaxations with a learned potential, and not DFT (92 atoms): 138 s on one shared H100.", "relaxations with a learned potential, and not DFT, 2 runs (92 to 105 atoms): 1 to 2 s each on one shared H100.", "rev-vdW-DF2 relaxation of a slab in our DFT code, 11 runs (92 to 105 atoms): 101 to 515 s each on 16 vCPUs (AMD EPYC, Intel Xeon).", "rev-vdW-DF2 single point on a slab in our DFT code, with a search for lower electronic states, 7 runs (92 to 105 atoms): 18 to 886 s each on 16 vCPUs (AMD EPYC, Intel Xeon).", "a search for a fragment's poses with the learned potential PET-MAD (77 atoms): 997 s on 16 vCPUs (AMD EPYC).", "a search for a fragment's poses among spectators with the learned potential PET-MAD (105 atoms): 853 s on 16 vCPUs (AMD EPYC).", "r²SCAN+rVV10 single point on a slab in our DFT code, with a search for lower electronic states, 4 runs (92 to 105 atoms): 90 to 653 s each on 16 vCPUs (AMD EPYC, Intel Xeon).", "optB88-vdW single point on a slab in our DFT code, with a search for lower electronic states, 4 runs (92 to 105 atoms): 30 to 166 s each on 16 vCPUs (AMD EPYC, Intel Xeon).", "RPBE single point on a slab in our DFT code, with a search for lower electronic states, 4 runs (92 to 105 atoms): 21 to 77 s each on 16 vCPUs (AMD EPYC, Intel Xeon).", "rev-vdW-DF2 force constants of an adsorbate by finite differences in our DFT code, 3 runs (105 atoms): 346 to 1,168 s each on 16 vCPUs (Intel Xeon).", "rev-vdW-DF2 relaxation with a molecule's height held in our DFT code, with the learned potential PET-MAD choosing the steps, 2 runs (105 atoms): 139 to 244 s each on 16 vCPUs (AMD EPYC)."]}